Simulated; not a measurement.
{"formula": "MoNi2Pt", "space_group": "Pnma", "property": "optical response and colour of a metal", "method": {"name": "r²SCAN", "program": "dft", "known_error": "In our tests on 21 metals, its reflectance near 633 nm missed the measured one by 4 percentage points in the median, but by 19 to 28 in copper, TiN and AuAl₂, and in an earlier test by 38 in VN."}, "notes": ["The spectrum is that of independent particles, without local fields or spin–orbit coupling. The free electrons' damping isn't calculated, but taken as 0.1 eV. The transitions between bands are smeared by 0.1 eV, and their lifetimes, which would smooth peaks and dips, are left out.", "A reflectance is a flat surface's at normal incidence, and the colour is that of its mirror reflection in daylight. They and ε are means over polarisations. The film is free-standing and has that mean ε, and the sunlight is AM1.5G. The sphere is far smaller than the wavelength, and a value for a range is a mean over photon energy.", "The lowest plasmon is taken as the first energy at which ε₁ rises through zero with an ε₂ under 2, or under 5 if that zero is sharp."], "structure": {"cell": {"a": 9.259, "b": 4.304, "c": 5.149}, "sites": [["Mo", "4c", 0.0743, 0.25, 0.2344], ["Ni", "4c", 0.0782, 0.25, 0.7539], ["Ni", "4c", 0.3343, 0.25, 0.4978], ["Pt", "4c", 0.3299, 0.25, 0.9961]], "relaxed_in": "r²SCAN", "starting_structure": "a guess, made by putting other elements into another crystal's structure, and relaxing or resizing it with learned potentials"}, "values": {"unscreened_plasma_energy_of_free_electrons_eV": 3.52, "least_unscreened_plasma_energy_over_polarisations_eV": 2.15, "polarisation_of_plasmon_and_onset": "along c", "lowest_plasmon_eV": null, "interband_onset_eV": null, "reflectance_percent": {"450 nm": 66, "550 nm": 65, "633 nm": 65, "650 nm": 65}, "permittivity_at_633_nm": {"ε1": 6.5, "ε2": 48}, "interband_ε2": {"0.5 eV": 47, "0.75 eV": 48, "1 eV": 57, "1.25 eV": 43, "1.5 eV": 44, "2 eV": 47, "3 eV": 30, "5 eV": 8.1}, "colour_CIELAB": {"L*": 85, "a*": 0, "b*": 0, "C*": 0}, "sunlight_absorbed_by_an_opaque_piece_percent": 35, "daylight_through_a_10_nm_film_percent": 8, "width_of_hyperbolic_range_eV": 0.0, "absorption_of_a_small_sphere_in_water_um2_per_um3": {"400 to 700 nm": 6.9, "700 to 1350 nm": 2.6}, "mean_interband_ε2_from_800_to_2500_nm": 48}, "ground_state": {"method": "r²SCAN", "program": "dft", "energy_above_hull_meV_per_atom": 0, "magnetic_order": "none"}, "notes_on_the_results": {"notes": ["The free electrons' plasma energy is 3.52 eV (2.2 along a, 2.7 along b and 5.0 along c). The plasmon is given for light polarised along c, where the crystal conducts best. That polarisation's ε₁ first rises through zero at 0.91 eV, but with an ε₂ of 51 that is too damped to count as a plasmon. That polarisation has no plasmon up to 24 eV.", "Up to 8 eV, the mean ε₂ of the transitions between bands has a local peak of 58 at 1.0 eV. For light polarised along c, the ε₂ of the transitions between bands is already over 1 at 0.3 eV, the lowest energy that is looked at, so no onset is given.", "At 633 nm, depending on the polarisation, it reflects 65% along a, 66% along b and 63% along c, a contrast of 3 points.", "The absorption of a small sphere of it in water has no strong, clear peak between 0.5 and 5 eV, but rises to 63 μm² per μm³ by 5 eV. The sphere's plasmon needs ε₁ near −3.5 and a small ε₂.", "From 0.3 eV, the lowest energy that is looked at, to 0.91 eV, ε₁ is negative for one polarisation and positive for another, and that is the widest of several such stretches. But to count as hyperbolic it has to be larger in size than ε₂ in both, and no such range is 0.05 eV wide. Within that stretch it comes nearest at 0.49 eV, where ε is 30 + 43i along a, 19 + 45i along b and −56 + 84i along c."]}, "run_times": {"this_property": ["r²SCAN single point with independent-particle optics (16 atoms, 320 k-points, 160-point k-mesh for the optics, 285 bands, k·p interpolation between the k-points): 65 s on 16 vCPUs (AMD EPYC)."]}}